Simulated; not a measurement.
{"formula": "ZrTi2C2", "space_group": "R-3m", "property": "surface energy and work function", "of": {"face": "(1 0 -1 1)", "termination": "Ti, with C at 1.04 Å and Zr at 2.12 Å beneath it as cut"}, "method": {"name": "r²SCAN on a slab", "program": "dft"}, "notes": ["The cut isn't flat, but goes round some atoms.", "The slab is bare and stoichiometric. A learned potential (PET-OMat) chose its cut and starting positions, from which r²SCAN relaxed it."], "caution": "Some of these results are doubtful; see the notes after them.", "structure": {"cell": {"a": 3.184, "c": 22.965}, "sites": [["Zr", "3a", 0, 0, 0], ["Ti", "6c", 0, 0, 0.2246], ["C", "6c", 0, 0, 0.3973]], "relaxed_in": "r²SCAN", "starting_structure": "a calculated one from the Alexandria database", "slab": {"atoms": 30, "thickness_A": 16.4, "surface_cell": {"a": 3.18, "b": 7.87, "gamma": 101.7}}}, "values": {"surface_energy_J_per_m2": null, "work_function_eV": null}, "ground_state": {"method": "r²SCAN", "program": "dft", "energy_above_hull_meV_per_atom": 96, "magnetic_order": "none"}, "notes_on_the_results": {"notes": ["More than 3.5 Å below the face, neighbouring atoms move 1.0 Å against each other as the slab relaxes, so it may no longer be a piece of this crystal. So its figures are unreliable, and none is given as a value.", "The cut breaks 36.7 Ti–Ti (3.18 to 3.23 Å), 16.3 Zr–Ti (3.10 Å), 8.1 Ti–C (2.11 Å), 8.1 Zr–C (2.35 Å) and 8.1 Zr–Zr (3.18 Å) bonds per nm², for the two new faces together."], "on_the_method": {"known_error": "None applies, since it gives no value."}}, "run_times": {"this_property": ["The learned potential PET-OMat, first guess at the structure, which DFT may not use (5 atoms): 8 s on 4 vCPUs (AMD EPYC).", "The learned potential PET-OMat, screening and relaxations of candidate slabs, 3 runs (at most 112 atoms): from 26 s (1 face) to 1.8 min (14 faces) on 16 vCPUs, summing to 3.4 min.", "r²SCAN relaxation in a fixed cell (10 atoms, 144 k-points, cell with vacuum, 3 steps): 15 s on 4 vCPUs (Intel Xeon 6975P-C).", "r²SCAN single point, 2 runs: 14 s (10 atoms, 289 k-points, cell with vacuum) and 15 s (5 atoms, 2,601 k-points) on 4 vCPUs.", "r²SCAN relaxation in a fixed cell, 3 runs (cell with vacuum): from 40 s (30 atoms, 60 k-points, 5 steps) to 3.6 min (30 atoms, 60 k-points, 21 steps) on 16 vCPUs, summing to 5.4 min.", "r²SCAN single point, 4 runs: from 23 s (30 atoms, 119 k-points, cell with vacuum) to 1.9 min (60 atoms, 63 k-points, cell with vacuum) on 16 vCPUs, summing to 4.7 min.", "r²SCAN single point, 2 runs (5 atoms): 47 s (2,856 k-points) and 48 s (2,975 k-points) on 4 vCPUs (Intel Xeon).", "Together these used 3.7 vCPU-hours.", "These runs were for 4 cuts of its faces together."]}}